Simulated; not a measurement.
{"formula": "K4Mn3F12", "space_group": "I4_1/amd", "property": "infrared spectrum", "method": {"name": "r²SCAN+U (U = 1.7 eV on Mn), from the harmonic vibrations at Γ and the Born charges, with those charges from Berry phases, and with the electronic permittivity in HSE06", "program": "dft", "known_error": "In our tests of r²SCAN on 200 measured infrared and Raman lines of 41 crystals, half of the frequencies were within 1.6% and nine in ten within 7%, soft ones worst, but no intensity was compared with a measurement; none of those tests was on a magnet."}, "notes": ["In our tests HSE06's electronic permittivity was 5% below the measured one in MnO, and 7 to 25% below PBEsol+U's in four oxides.", "By symmetry, the optical modes are 8A1g + 9B1g + 4B2g + 16Eg, seen in Raman spectra alone; 9A2u + 15Eu, seen in infrared spectra alone; and 3A1u + 4A2g + 3B1u + 9B2u, seen in neither.", "Only a few kinds of bond are examined in naming a mode's motion, so it may also stretch others.", "The lines are at their harmonic, transverse frequencies, and a negative one is imaginary. Stability away from Γ wasn't calculated. Intensities are areas, averaged over directions and for a mole of the formula as it's written. A relative one has the largest as 100, and is null where symmetry forbids the line. Brackets give the direction of the field that is absorbed. Only the main shares of the kinetic energy are given.", "The remaining notes are on the crystal's structure and ground state.", "In our tests on five chlorides and bromides, the gap in r²SCAN with a U was up to 1.5 eV too narrow. We have tested no fluoride, whose gap may be several eV too narrow.", "r²SCAN+U can choose the wrong magnetic order, or give one to a crystal that really has none."], "caution": "Some of these results are doubtful; see the notes after them.", "structure": {"origin_choice": 2, "cell": {"a": 8.356, "c": 16.31}, "sites": [["K", "16f", 0.2756, 0, 0], ["Mn", "4a", 0, 0.75, 0.125], ["Mn", "8e", 0, 0.25, 0.1205], ["F", "8e", 0, 0.25, 0.0035], ["F", "8e", 0, 0.25, 0.2346], ["F", "16h", 0, 0.0025, 0.8789], ["F", "16h", 0, 0.0299, 0.6305]], "relaxed_in": "r²SCAN+U (U = 1.7 eV on Mn)", "starting_structure": "a measured one from the Crystallography Open Database"}, "values": {"infrared_active_lines": 24, "strongest_line_cm-1": null, "as_calculated_for_the_unstable_structure": {"strongest_line_cm-1": 556, "its_intensity_km_per_mol": 906, "total_intensity_km_per_mol": 4083, "highest_polar_longitudinal_frequency_cm-1": 643, "lines": [{"frequency_cm-1": -40, "symmetry": "A2g", "relative_intensity": null, "raman_active": false, "kinetic_energy": "F 99%"}, {"frequency_cm-1": -39, "symmetry": "B1u", "relative_intensity": null, "raman_active": false, "kinetic_energy": "F 97%"}, {"frequency_cm-1": -39, "symmetry": "Eg", "relative_intensity": null, "raman_active": true, "kinetic_energy": "F 99%"}, {"frequency_cm-1": 54, "symmetry": "Eu (⊥ c)", "relative_intensity": 3, "raman_active": false, "kinetic_energy": "F 84%"}, {"frequency_cm-1": 67, "symmetry": "A2g", "relative_intensity": null, "raman_active": false, "kinetic_energy": "K 99%"}, {"frequency_cm-1": 68, "symmetry": "Eg", "relative_intensity": null, "raman_active": true, "kinetic_energy": "F 83%, K 16%"}, {"frequency_cm-1": 75, "symmetry": "Eu (⊥ c)", "relative_intensity": 0, "raman_active": false, "kinetic_energy": "K 73%, F 20%"}, {"frequency_cm-1": 76, "symmetry": "Eg", "relative_intensity": null, "raman_active": true, "kinetic_energy": "F 58%, Mn 33%"}, {"frequency_cm-1": 80, "symmetry": "B2g", "relative_intensity": null, "raman_active": true, "kinetic_energy": "K 95%"}, {"frequency_cm-1": 87, "symmetry": "A1u", "relative_intensity": null, "raman_active": false, "kinetic_energy": "K 99%"}, {"frequency_cm-1": 88, "symmetry": "Eg", "relative_intensity": null, "raman_active": true, "kinetic_energy": "K 54%, F 26%, Mn 21%"}, {"frequency_cm-1": 91, "symmetry": "B1u", "relative_intensity": null, "raman_active": false, "kinetic_energy": "K 97%"}, {"frequency_cm-1": 92, "symmetry": "Eu (⊥ c)", "relative_intensity": 0, "raman_active": false, "kinetic_energy": "K 58%, F 27%"}, {"frequency_cm-1": 95, "symmetry": "A2u (∥ c)", "relative_intensity": 20, "raman_active": false, "kinetic_energy": "K 72%, F 19%"}, {"frequency_cm-1": 100, "symmetry": "Eg", "relative_intensity": null, "raman_active": true, "kinetic_energy": "K 53%, F 31%, Mn 16%"}, {"frequency_cm-1": 101, "symmetry": "A2g", "relative_intensity": null, "raman_active": false, "kinetic_energy": "K 100%"}, {"frequency_cm-1": 103, "symmetry": "B2u", "relative_intensity": null, "raman_active": false, "kinetic_energy": "F 62%, Mn 28%"}, {"frequency_cm-1": 104, "symmetry": "Eu (⊥ c)", "relative_intensity": 34, "raman_active": false, "kinetic_energy": "K 58%, F 31%"}, {"frequency_cm-1": 104, "symmetry": "A1g", "relative_intensity": null, "raman_active": true, "kinetic_energy": "F 49%, Mn 29%, K 23%"}, {"frequency_cm-1": 105, "symmetry": "B2g", "relative_intensity": null, "raman_active": true, "kinetic_energy": "K 64%, F 36%"}, {"frequency_cm-1": 106, "symmetry": "B1g", "relative_intensity": null, "raman_active": true, "kinetic_energy": "Mn 50%, F 38%"}, {"frequency_cm-1": 109, "symmetry": "B2u", "relative_intensity": null, "raman_active": false, "kinetic_energy": "K 75%, F 24%"}, {"frequency_cm-1": 112, "symmetry": "Eu (⊥ c)", "relative_intensity": 10, "raman_active": false, "kinetic_energy": "F 53%, K 41%"}, {"frequency_cm-1": 114, "symmetry": "Eg", "relative_intensity": null, "raman_active": true, "kinetic_energy": "K 85%"}, {"frequency_cm-1": 116, "symmetry": "A1u", "relative_intensity": null, "raman_active": false, "kinetic_energy": "F 99%"}, {"frequency_cm-1": 118, "symmetry": "Eg", "relative_intensity": null, "raman_active": true, "kinetic_energy": "K 70%, F 20%"}, {"frequency_cm-1": 119, "symmetry": "A1g", "relative_intensity": null, "raman_active": true, "kinetic_energy": "K 55%, F 45%"}, {"frequency_cm-1": 121, "symmetry": "Eu (⊥ c)", "relative_intensity": 9, "raman_active": false, "kinetic_energy": "F 76%, K 17%"}, {"frequency_cm-1": 123, "symmetry": "A2u (∥ c)", "relative_intensity": 11, "raman_active": false, "kinetic_energy": "K 75%, F 24%"}, {"frequency_cm-1": 123, "symmetry": "B2g", "relative_intensity": null, "raman_active": true, "kinetic_energy": "F 60%, K 40%"}, {"frequency_cm-1": 130, "symmetry": "B1g", "relative_intensity": null, "raman_active": true, "kinetic_energy": "K 76%, F 21%"}, {"frequency_cm-1": 136, "symmetry": "B2u", "relative_intensity": null, "raman_active": false, "kinetic_energy": "K 69%, F 30%"}, {"frequency_cm-1": 154, "symmetry": "Eu (⊥ c)", "relative_intensity": 0, "raman_active": false, "kinetic_energy": "F 94%"}, {"frequency_cm-1": 158, "symmetry": "B2u", "relative_intensity": null, "raman_active": false, "kinetic_energy": "F 53%, K 42%"}, {"frequency_cm-1": 162, "symmetry": "A1g", "relative_intensity": null, "raman_active": true, "kinetic_energy": "F 74%, K 21%"}, {"frequency_cm-1": 162, "symmetry": "B1g", "relative_intensity": null, "raman_active": true, "kinetic_energy": "F 77%, Mn 18%"}, {"frequency_cm-1": 164, "symmetry": "Eg", "relative_intensity": null, "raman_active": true, "kinetic_energy": "F 86%"}, {"frequency_cm-1": 166, "symmetry": "A2u (∥ c)", "relative_intensity": 0, "raman_active": false, "kinetic_energy": "F 72%, K 19%"}, {"frequency_cm-1": 167, "symmetry": "Eu (⊥ c)", "relative_intensity": 0, "raman_active": false, "kinetic_energy": "F 86%"}, {"frequency_cm-1": 175, "symmetry": "Eg", "relative_intensity": null, "raman_active": true, "kinetic_energy": "F 98%"}, {"frequency_cm-1": 191, "symmetry": "A2g", "relative_intensity": null, "raman_active": false, "kinetic_energy": "F 100%"}, {"frequency_cm-1": 191, "symmetry": "B1u", "relative_intensity": null, "raman_active": false, "kinetic_energy": "F 100%"}, {"frequency_cm-1": 194, "symmetry": "Eu (⊥ c)", "relative_intensity": 2, "raman_active": false, "kinetic_energy": "F 89%"}, {"frequency_cm-1": 207, "symmetry": "Eg", "relative_intensity": null, "raman_active": true, "kinetic_energy": "F 58%, Mn 40%"}, {"frequency_cm-1": 217, "symmetry": "Eu (⊥ c)", "relative_intensity": 30, "raman_active": false, "kinetic_energy": "F 55%, Mn 44%"}, {"frequency_cm-1": 219, "symmetry": "Eg", "relative_intensity": null, "raman_active": true, "kinetic_energy": "F 88%"}, {"frequency_cm-1": 225, "symmetry": "A2u (∥ c)", "relative_intensity": 20, "raman_active": false, "kinetic_energy": "Mn 64%, F 31%"}, {"frequency_cm-1": 226, "symmetry": "B1g", "relative_intensity": null, "raman_active": true, "kinetic_energy": "Mn 50%, F 45%"}, {"frequency_cm-1": 230, "symmetry": "B2g", "relative_intensity": null, "raman_active": true, "kinetic_energy": "F 98%"}, {"frequency_cm-1": 246, "symmetry": "A1u", "relative_intensity": null, "raman_active": false, "kinetic_energy": "F 100%"}, {"frequency_cm-1": 258, "symmetry": "Eg", "relative_intensity": null, "raman_active": true, "kinetic_energy": "F 87%"}, {"frequency_cm-1": 261, "symmetry": "Eu (⊥ c)", "relative_intensity": 19, "raman_active": false, "kinetic_energy": "F 77%, Mn 23%"}, {"frequency_cm-1": 278, "symmetry": "Eu (⊥ c)", "relative_intensity": 3, "raman_active": false, "kinetic_energy": "F 93%"}, {"frequency_cm-1": 288, "symmetry": "Eg", "relative_intensity": null, "raman_active": true, "kinetic_energy": "F 88%"}, {"frequency_cm-1": 288, "symmetry": "A1g", "relative_intensity": null, "raman_active": true, "kinetic_energy": "F 73%, Mn 26%"}, {"frequency_cm-1": 289, "symmetry": "B2u", "relative_intensity": null, "raman_active": false, "kinetic_energy": "F 72%, Mn 26%"}, {"frequency_cm-1": 297, "symmetry": "A2u (∥ c)", "relative_intensity": 2, "raman_active": false, "kinetic_energy": "F 59%, Mn 40%"}, {"frequency_cm-1": 314, "symmetry": "B1g", "relative_intensity": null, "raman_active": true, "kinetic_energy": "F 69%, Mn 30%"}, {"frequency_cm-1": 317, "symmetry": "Eu (⊥ c)", "relative_intensity": 26, "raman_active": false, "kinetic_energy": "Mn 67%, F 32%"}, {"frequency_cm-1": 326, "symmetry": "Eg", "relative_intensity": null, "raman_active": true, "kinetic_energy": "Mn 65%, F 32%"}, {"frequency_cm-1": 354, "symmetry": "B1g", "relative_intensity": null, "raman_active": true, "kinetic_energy": "F 95%", "motion": "stretches Mn–F"}, {"frequency_cm-1": 357, "symmetry": "A1g", "relative_intensity": null, "raman_active": true, "kinetic_energy": "F 100%", "motion": "stretches Mn–F"}, {"frequency_cm-1": 360, "symmetry": "A2u (∥ c)", "relative_intensity": 1, "raman_active": false, "kinetic_energy": "F 95%", "motion": "stretches Mn–F"}, {"frequency_cm-1": 418, "symmetry": "Eg", "relative_intensity": null, "raman_active": true, "kinetic_energy": "F 84%, Mn 16%", "motion": "stretches Mn–F"}, {"frequency_cm-1": 418, "symmetry": "A2u (∥ c)", "relative_intensity": 2, "raman_active": false, "kinetic_energy": "F 97%", "motion": "stretches Mn–F"}, {"frequency_cm-1": 419, "symmetry": "Eu (⊥ c)", "relative_intensity": 84, "raman_active": false, "kinetic_energy": "F 85%, Mn 15%", "motion": "stretches Mn–F"}, {"frequency_cm-1": 424, "symmetry": "B1g", "relative_intensity": null, "raman_active": true, "kinetic_energy": "F 96%", "motion": "stretches Mn–F"}, {"frequency_cm-1": 440, "symmetry": "B2u", "relative_intensity": null, "raman_active": false, "kinetic_energy": "F 97%", "motion": "stretches Mn–F"}, {"frequency_cm-1": 443, "symmetry": "B2u", "relative_intensity": null, "raman_active": false, "kinetic_energy": "F 98%", "motion": "stretches Mn–F"}, {"frequency_cm-1": 457, "symmetry": "A1g", "relative_intensity": null, "raman_active": true, "kinetic_energy": "F 95%", "motion": "stretches Mn–F"}, {"frequency_cm-1": 529, "symmetry": "A1g", "relative_intensity": null, "raman_active": true, "kinetic_energy": "F 97%", "motion": "stretches Mn–F"}, {"frequency_cm-1": 530, "symmetry": "B2u", "relative_intensity": null, "raman_active": false, "kinetic_energy": "F 97%", "motion": "stretches Mn–F"}, {"frequency_cm-1": 531, "symmetry": "A2u (∥ c)", "relative_intensity": 0, "raman_active": false, "kinetic_energy": "F 98%", "motion": "stretches Mn–F"}, {"frequency_cm-1": 532, "symmetry": "B1g", "relative_intensity": null, "raman_active": true, "kinetic_energy": "F 99%", "motion": "stretches Mn–F"}, {"frequency_cm-1": 556, "symmetry": "A2u (∥ c)", "relative_intensity": 100, "raman_active": false, "kinetic_energy": "F 63%, Mn 37%", "motion": "stretches Mn–F"}, {"frequency_cm-1": 568, "symmetry": "B1g", "relative_intensity": null, "raman_active": true, "kinetic_energy": "F 60%, Mn 40%", "motion": "stretches Mn–F"}, {"frequency_cm-1": 575, "symmetry": "B2u", "relative_intensity": null, "raman_active": false, "kinetic_energy": "F 67%, Mn 33%", "motion": "stretches Mn–F"}, {"frequency_cm-1": 576, "symmetry": "A1g", "relative_intensity": null, "raman_active": true, "kinetic_energy": "F 67%, Mn 32%", "motion": "stretches Mn–F"}, {"frequency_cm-1": 612, "symmetry": "Eu (⊥ c)", "relative_intensity": 75, "raman_active": false, "kinetic_energy": "F 57%, Mn 43%", "motion": "stretches Mn–F"}, {"frequency_cm-1": 613, "symmetry": "Eg", "relative_intensity": null, "raman_active": true, "kinetic_energy": "F 56%, Mn 43%", "motion": "stretches Mn–F"}]}}, "ground_state": {"method": "r²SCAN+U", "program": "dft", "energy_above_hull_meV_per_atom": 0, "magnetic_order": "antiferromagnetic"}, "notes_on_the_results": {"notes": ["The second strongest line, at 419 cm⁻¹, is 84% as strong as the strongest, so a small error could make them change places. No line or strength counts as a value, since the structure is unstable.", "The Born charges, as means over directions and each element's atoms, are 1.18 for K, 2.68 for Mn and −1.06 for F. A line's dipole needn't follow from the mean Born charges, since their principal values run from 2.06 to 3.01 for Mn and from −1.90 to −0.61 for F.", "An imaginary frequency means that in r²SCAN+U the crystal would distort along that vibration. Moving the atoms along the vibration at 40i cm⁻¹ would lower the space group to I4_1/a."]}, "run_times": {"this_property": ["r²SCAN+U finite-difference Γ-point phonons with their ground state (38 atoms, 32 k-points, spin-polarised): 25 min on 16 vCPUs (Intel Xeon).", "r²SCAN+U single point with Berry-phase polarisation, 23 runs (38 atoms, 4×4×4 k-mesh, spin-polarised): 48 s to 3.1 min each on 16 vCPUs (Intel Xeon), summing to 39 min.", "HSE06 single point (38 atoms, 16 k-points, spin-polarised): 10 min on 16 vCPUs (Intel Xeon).", "HSE06 DFPT permittivity and Born charges with their ground state (38 atoms, 16 k-points, further k-points of its own for the field's response, spin-polarised): 17 min on 32 vCPUs (Intel Xeon).", "Together these used 29 vCPU-hours."]}}